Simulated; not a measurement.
{"formula": "Zn4P6ON12", "space_group": "I-43m", "property": "orbital make-up of the electronic states", "method": {"name": "r²SCAN, with Löwdin's projections of the states", "program": "our DFT code", "known_error": "In our tests on 61 crystals, our DFT code and VASP agreed within 0.05 eV on a centre and 1 point on a share nine times in ten, but another choice of orbitals often changes a share by 10 to 60% of itself, and typically moves a centre by 0.1 eV, or by 0.3 for an early metal's d and 0.7 for a metal's p."}, "notes": ["Our DFT code projects the states on free atoms' orbitals, made orthogonal by Löwdin's method, and our own script averages over energy, so counts and shares are approximate.", "A shell's centre is the mean energy of the middle 80% of its filled states, over all its element's atoms, and its marks are the means around their 10% and 90% points. Its count includes its share of the bonds, so a formally empty shell has one too.", "What a shell has below the lowest energy that is counted, as in the 2s bands of N, O and F, is left out, so its count can be short.", "In our tests against measurement (in arXiv:1505.05245 and arXiv:2007.11150), r²SCAN put the d states of Zn and Cd 1.6 to 3.2 eV too high.", "Energies are from the valence-band top, and states are counted down to −12 eV, or −17 for Zn 3d. A shell may have gaps between its marks, so its centre is a mean and needn't be a level. Weight in a distant band can pull a mark far out, and the centre too.", "The shares of the highest filled and the lowest empty state are means over any states that are degenerate with them. Those within 0.3 eV can differ, since a flatter band nearby can outweigh that state.", "The remaining notes are on the crystal's structure and ground state.", "The gap in r²SCAN is typically 20 to 30% too narrow, by our tests."], "caution": "Some of these results are doubtful; see the notes after them.", "values": {"filled_shells": {"Zn 3d": {"electrons_per_atom": 10.0, "centre_eV": -5.11, "lower_mark_eV": -5.9, "upper_mark_eV": -3.2}, "P 3p": {"electrons_per_atom": 1.4, "centre_eV": -6.69, "lower_mark_eV": -9.7, "upper_mark_eV": -2.7}, "O 2p": {"electrons_per_atom": 5.3, "centre_eV": -3.12, "lower_mark_eV": -5.7, "upper_mark_eV": -1.3}, "N 2p": {"electrons_per_atom": 4.5, "centre_eV": -3.62, "lower_mark_eV": -8.4, "upper_mark_eV": -0.6}}, "shares_within_0.3_eV_of_the_valence_band_top_percent": {"N 2p": 91, "Zn 3d": 4, "P 3p": 1, "O 2p": 1, "the rest": 4}, "shares_within_0.3_eV_of_the_conduction_band_bottom_percent": {"N 2p": 11, "P 3p": 2, "the rest": 87}, "shares_of_the_highest_filled_state_percent": {"N 2p": 92, "Zn 3d": 4, "the rest": 3}, "shares_of_the_lowest_empty_state_percent": {"N 2p": 6, "the rest": 94}}, "structure": {"cell": {"a": 8.023}, "sites": [["Zn", "8c", 0.1483, 0.1483, 0.1483], ["P", "12d", 0.25, 0.5, 0], ["O", "2a", 0, 0, 0], ["N", "24g", 0.1374, 0.1374, 0.4015]], "relaxed_in": "r²SCAN", "starting_structure": "a calculated one from the Materials Project"}, "ground_state": {"method": "r²SCAN", "program": "our DFT code", "energy_above_hull_meV_per_atom": 0, "magnetic_order": "none"}, "notes_on_the_results": {"notes": ["The rest of the states lies in shells that aren't named, such as most elements' outer s, or in no orbital, as between the atoms. At the conduction-band bottom it is so large that the named shells are a poor description. Most metals' empty p shells aren't projected on, so their neighbours' counts and shares take in part of that weight."]}, "run_times": {"this_property": ["Our DFT code, r²SCAN single point with density of states (23 atoms, 5×5×5 k-mesh, 10×10×10 k-mesh for the density of states): 13 s on 16 vCPUs (AMD EPYC)."]}}